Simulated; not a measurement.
{"formula": "MnFe3(PO4)4", "space_group": "Pc", "property": "relaxed structure and formation energy", "method": {"name": "r²SCAN+U (U = 1.7 eV on Mn and 2.5 eV on Fe)", "program": "dft", "known_error": "On oxides and halides with a U in our tests, it missed measured formation enthalpies by 0.03 eV per atom and volumes by 1% on average. Its competing phases and elements may have used any of our builds. Put on one zero, their energies agreed within 0.13 meV per atom in nine of ten, but about one magnetic run in fifty ended in another state."}, "notes": ["A learned potential took the relaxation's first steps, and DFT finished it. No distortion of lower symmetry was looked for, except any that an order of spins or orbitals brings, so the crystal may be unstable against one.", "The hull is built from a list of measured and predicted phases of these elements, in the same method. Most of those were relaxed by a learned potential and then loosely by DFT, which in a few left the potential's cell as it was.", "The energies of the metals with a U, and of O₂, F₂ and Cl₂, each have a shift that is fitted to measured formation enthalpies.", "A label such as Fe1 counts that element's sites, in the structure's order.", "The formation energy is relative to Mn's fitted energy, Fe's fitted energy, black P (measured enthalpies usually start from red P or else from white P, which lies higher) and O₂'s fitted energy.", "The relaxed crystal is itself among the listed phases, one from the Materials Project.", "In our tests on oxides, the gap in r²SCAN with a U missed measured ones by 0.5 eV on average, and was about as often too wide as too narrow.", "r²SCAN+U can choose the wrong magnetic order, or give one to a crystal that really has none."], "caution": "Some of these results are doubtful; see the notes after them.", "structure": {"cell": {"a": 7.572, "b": 9.8, "c": 7.562, "beta": 101.16}, "sites": [["Mn", "2a", 0.0093, 0.0339, 0.009], ["Fe", "2a", 0.2013, 0.4759, 0.6955], ["Fe", "2a", 0.5038, 0.025, 0.492], ["Fe", "2a", 0.7018, 0.4752, 0.1974], ["P", "2a", 0.2745, 0.1525, 0.7664], ["P", "2a", 0.4248, 0.3447, 0.4199], ["P", "2a", 0.7751, 0.1556, 0.2721], ["P", "2a", 0.9261, 0.343, 0.921], ["O", "2a", 0.0813, 0.3671, 0.0766], ["O", "2a", 0.1159, 0.1265, 0.612], ["O", "2a", 0.249, 0.0811, 0.9437], ["O", "2a", 0.25, 0.4214, 0.4477], ["O", "2a", 0.3012, 0.3046, 0.7916], ["O", "2a", 0.3912, 0.1937, 0.39], ["O", "2a", 0.4499, 0.0795, 0.7377], ["O", "2a", 0.4537, 0.4193, 0.2441], ["O", "2a", 0.5805, 0.3696, 0.5749], ["O", "2a", 0.621, 0.1318, 0.1141], ["O", "2a", 0.7424, 0.0838, 0.4464], ["O", "2a", 0.7503, 0.4165, 0.9491], ["O", "2a", 0.8053, 0.3081, 0.3015], ["O", "2a", 0.8969, 0.19, 0.8908], ["O", "2a", 0.9512, 0.0832, 0.2437], ["O", "2a", 0.9539, 0.4168, 0.7449]], "relaxed_in": "r²SCAN+U (U = 1.7 eV on Mn and 2.5 eV on Fe)", "before_relaxation": {"source": "a calculated one from the Materials Project", "space_group": "Pc", "cell": {"a": 7.739, "b": 9.937, "c": 7.726, "beta": 101.28}, "sites": [["Mn", "2a", 0, 0.0352, 0], ["Fe", "2a", 0.2051, 0.477, 0.6995], ["Fe", "2a", 0.4903, 0.0242, 0.4774], ["Fe", "2a", 0.7053, 0.4762, 0.2009], ["P", "2a", 0.2605, 0.1503, 0.7525], ["P", "2a", 0.4295, 0.3483, 0.425], ["P", "2a", 0.7592, 0.1514, 0.2566], ["P", "2a", 0.9308, 0.3472, 0.9254], ["O", "2a", 0.0846, 0.3682, 0.0799], ["O", "2a", 0.1036, 0.1284, 0.5994], ["O", "2a", 0.2352, 0.0768, 0.926], ["O", "2a", 0.2574, 0.4242, 0.4529], ["O", "2a", 0.2904, 0.3009, 0.7832], ["O", "2a", 0.393, 0.1984, 0.3915], ["O", "2a", 0.4329, 0.0773, 0.7239], ["O", "2a", 0.4578, 0.4229, 0.2522], ["O", "2a", 0.5838, 0.3706, 0.5787], ["O", "2a", 0.6066, 0.1305, 0.0996], ["O", "2a", 0.7261, 0.0804, 0.4276], ["O", "2a", 0.7582, 0.421, 0.9531], ["O", "2a", 0.7933, 0.3027, 0.2879], ["O", "2a", 0.8969, 0.196, 0.8908], ["O", "2a", 0.9319, 0.0778, 0.2289], ["O", "2a", 0.9588, 0.4208, 0.7523]]}}, "values": {"formation_energy_eV_per_atom": -2.225, "energy_above_hull_meV_per_atom": 7, "band_gap_eV": 1.95, "density_g_per_cm3": 3.63, "volume_Å3_per_atom": 11.47, "magnetic_order": "antiferromagnetic", "kind_of_order_is_decided_in_this_method": true, "net_moment_μB_per_formula_unit": 0.0, "dimensions_of_bonding": 3, "is_polar": true, "nearest_neighbours_Å": {"P–O": 1.51, "Mn–O": 1.87, "Fe–O": 1.92}, "neighbours": {"Mn": "6 O (4 at 1.87 to 2.02 and 2 at 2.28 to 2.29 Å) [MnO₆ octahedron, uneven bonds, angles 63 to 122°]", "Fe1, Fe2 and Fe3": "6 O at 1.92 to 2.16 Å [FeO₆ octahedron, uneven bonds, angles 67 to 115°]", "P1, P2, P3 and P4": "4 O at 1.51 to 1.57 Å", "O1, O5, O6, O9, O10 and O13": "1 P at 1.51 to 1.52 Å and 1 Fe at 1.92 to 1.95 Å (P–O–Fe 136 to 141°)", "O2 and O14": "1 P at 1.53 Å and 1 Mn at 1.87 to 1.89 Å (P–O–Mn 132 to 133°)", "O3": "1 P at 1.56 Å, 1 Mn at 2.02 Å and 1 Fe at 2.16 Å", "O4, O7, O8, O12 and O16": "1 P at 1.56 to 1.57 Å and 2 Fe at 2.05 to 2.15 Å", "O11": "1 P at 1.56 Å, 1 Fe at 1.99 Å (P–O–Fe 125°) and 1 Mn at 2.29 Å", "O15": "1 P at 1.56 Å and 2 Mn at 1.97 and 2.28 Å"}, "shortest_distances_of_other_pairs_Å": {"Fe–Fe": 3.81, "Mn–Fe": 3.82, "Mn–Mn": 3.84}, "lowest_mixture_of_other_formulas": [{"formula": "FePO4", "space_group": "P-1", "share_of_atoms": 0.75, "formation_energy_eV_per_atom": -2.197, "structure_is_from": "the Materials Project"}, {"formula": "MnPO4", "space_group": "P2_1/c", "share_of_atoms": 0.25, "formation_energy_eV_per_atom": -2.34, "structure_is_by_analogy": true}], "energy_above_that_mixture_meV_per_atom": 7}, "notes_on_the_results": {"notes": ["Through its 6 O, Mn shares an edge with 1 P, and corners with 2 Mn (Mn–O–Mn 129°), 2 Fe and 4 P. Through their 6 O, Fe1 and Fe3 each share an edge with 1 P, and corners with 4 Fe (Fe–O–Fe 130 to 132°) and 4 P. Through its 6 O, Fe2 shares an edge with 1 P, and corners with 2 Mn, 2 Fe (Fe–O–Fe 131°) and 4 P. Through its 4 O, each P shares edges with 0 to 1 Mn and 0 to 1 Fe, and corners with 0 to 2 Mn and 2 to 4 Fe.", "The FePO₄ in the mixture lies 17 meV per atom below a measured form, which is in space group P3_121 (COD 1518115).", "Another structure of this formula, one from the Materials Project in space group Pmn2_1, is level with the crystal, and has nearly the same volume.", "Occupations of the d shells' natural orbitals, out of 1 for each spin, with U = 2.5 eV on Fe and 1.7 eV on Mn: Mn, majority 0.99 × 4, 0.42 and minority 0.23, 0.12, 0.08, 0.07, 0.06; Fe1, majority 1.00 × 2, 0.99 × 3 and minority 0.23, 0.21, 0.10 × 2, 0.09; Fe2, majority 1.00 × 2, 0.99 × 3 and minority 0.24, 0.20, 0.10 × 2, 0.09; Fe3, majority 1.00 × 2, 0.99 × 3 and minority 0.23, 0.20, 0.11, 0.10, 0.08.", "The electrons with a U may settle in several states, and this is the lowest that a search found in this cell.", "Whether the band gap is direct is left open, since the calculated cell is nearly 2 copies of a smaller one, whose bands it folds together."]}, "run_times": {"relaxation_and_ground_state": ["The learned potential PET-OMat, first guess at the structure, which DFT may not use (48 atoms): 17 s on 4 vCPUs (AMD EPYC).", "r²SCAN+U single point, 2 runs (48 atoms, spin-polarised): 39 s (16 k-points) and 56 s (72 k-points) on 16 vCPUs.", "r²SCAN+U single point, 2 runs (48 atoms, 16 k-points, spin-polarised): 54 to 76 s each on 4 vCPUs (Intel Xeon 6975P-C).", "r²SCAN+U search for the lowest filling of the orbitals (48 atoms, 6 k-points, spin-polarised, light settings): 6.7 min on 4 vCPUs (AMD EPYC 7R13).", "r²SCAN+U search for the lowest filling of the orbitals (48 atoms, 6 k-points, spin-polarised, light settings): 21 s on 16 vCPUs (Intel Xeon).", "r²SCAN+U relaxation (48 atoms, 16 k-points, spin-polarised, 6 steps): 5.8 min on 4 vCPUs (Intel Xeon).", "r²SCAN+U single point, 56 runs (spin-polarised): from 11 s (48 atoms, 16 k-points, light settings) to 66 s (96 atoms, 12 k-points, light settings) on 16 vCPUs, summing to 28 min.", "r²SCAN+U relaxation, 2 runs (48 atoms, 16 k-points, spin-polarised): 70 s (6 steps) and 75 s (5 steps) on 16 vCPUs (Intel Xeon).", "r²SCAN+U single point with band energies, 2 runs (48 atoms, 72 k-points, spin-polarised): 3.6 min (bands at 29 k-points) and 4.2 min (bands at 89 k-points) on 16 vCPUs (Intel Xeon).", "Together these used 12 vCPU-hours."]}}